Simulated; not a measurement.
{"formula": "Ca3Mg2Al", "space_group": "P4/mmm", "property": "plasma frequency and Fermi velocity", "method": {"name": "r²SCAN", "program": "The DFT code and BoltzTraP2 26.3.1", "known_error": "In our tests on 28 metals, its plasma frequencies missed the measured ones by 13% in the median and were mostly too high, most of all in the magnets Fe and FeSn, at 1.7 and 2.6 times the measured."}, "notes": ["BoltzTraP2 interpolated the bands from 760 irreducible k-points. The sums over the Fermi surface are at 300 K, without spin–orbit coupling. The plasma frequency is Drude's, unscreened. All electrons are taken to have one mean free path λ, which isn't calculated. Correlations that make electrons heavier are left out."], "structure": {"cell": {"a": 3.831, "c": 11.947}, "sites": [["Ca", "1a", 0, 0, 0], ["Ca", "2g", 0, 0, 0.3502], ["Mg", "2h", 0.5, 0.5, 0.1761], ["Al", "1d", 0.5, 0.5, 0.5]], "relaxed_in": "r²SCAN", "starting_structure": "a calculated one from the Alexandria database"}, "values": {"plasma_frequency_eV": 4.79, "rms_fermi_velocity_1e5_m_per_s": 6.42, "resistivity_times_mean_free_path_1e-16_ohm_m2": 14.6, "lowest_plasma_frequency_eV": 4.59, "highest_plasma_frequency_eV": 4.89, "resistivity_times_mean_free_path_along_best_axis_1e-16_ohm_m2": 13.8, "resistivity_times_mean_free_path_along_worst_axis_1e-16_ohm_m2": 16.8}, "ground_state": {"method": "r²SCAN", "program": "dft", "energy_above_hull_meV_per_atom": 46, "magnetic_order": "none"}, "notes_on_the_results": {"notes": ["The plasma frequency is 4.89 eV in the ab plane and 4.59 along c, with a root mean square of 4.79. On their own k-mesh, these sums have 0.62 states per eV and atom at the Fermi level.", "The resistivity times λ is 13.8 × 10⁻¹⁶ Ω m² in the ab plane and 16.8 along c, with a harmonic mean of 14.6."]}, "run_times": {"this_property": ["r²SCAN single point with band energies, 2 runs (6 atoms, 256 k-points): 12 s (bands at 56 k-points) and 12 s (bands at 126 k-points) on 4 vCPUs (AMD EPYC).", "r²SCAN single point with band energies, 5 runs (6 atoms, 256 k-points): from 7 s (bands at 300 k-points) to 10 s (bands at 760 k-points) on 16 vCPUs (AMD EPYC), summing to 41 s.", "BoltzTraP2, band interpolation and Boltzmann transport, 4 runs (6 atoms, 5 bands): from 7 s (300 irreducible k-points) to 11 s (760 irreducible k-points) on 4 vCPUs (AMD EPYC), summing to 37 s.", "Together these used 15 vCPU-minutes."]}}